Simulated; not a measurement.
{"formula": "Ca2V2O7", "space_group": "C2/m", "property": "elastic stiffness", "method": {"name": "r²SCAN, from the stresses under strains of about 1% with the atoms relaxed, at 0 K", "program": "dft", "known_error": "In our tests of r²SCAN on semiconductors and insulators without moments, the bulk modulus was typically 6% from the measured one (167 crystals), and the shear modulus 4%, mostly too high (57)."}, "notes": ["The constants are the independent ones, in Voigt's notation, with x along a and y in the plane of a and b.", "The first three moduli are a polycrystal's, as Hill's means of Reuss's and Voigt's bounds, and they give the sound speeds and the Debye temperature. The hydrostatic bulk modulus is a single crystal's, in the limit of zero pressure. The minimum conductivity is Cahill's estimate of what vibrations alone would carry in the same solid fully disordered, at high temperature, and isn't the crystal's.", "An elastically stable crystal can still have unstable vibrations.", "The remaining notes are on the crystal's structure and ground state.", "In our tests on thirteen oxides of pentavalent V, the gap in r²SCAN was from 13% narrower than the measured one to 30% wider, and more often wider."], "structure": {"cell": {"a": 7.221, "b": 9.262, "c": 4.951, "beta": 102.31}, "sites": [["Ca", "4g", 0, 0.3054, 0], ["V", "4i", 0.225, 0, 0.4105], ["O", "2c", 0, 0, 0.5], ["O", "4i", 0.3864, 0, 0.7123], ["O", "8j", 0.2408, 0.1503, 0.2227]], "relaxed_in": "r²SCAN", "starting_structure": "a calculated one from the Alexandria database"}, "values": {"bulk_modulus_GPa": 79.2, "shear_modulus_GPa": 31.7, "young_modulus_GPa": 84.0, "poisson_ratio": 0.32, "elastically_stable": true, "elastic_constants_GPa": {"C11": 145, "C12": 53.1, "C13": 65.8, "C22": 99.5, "C23": 67.8, "C33": 115, "C44": 46.1, "C55": 45.3, "C66": 30.7, "C15": -10.4, "C25": 22.6, "C35": 5.8, "C46": 16.1}, "density_g_per_cm3": 3.02, "hydrostatic_bulk_modulus_GPa": 76.9, "bulk_modulus_bounds_GPa": [76.9, 81.5], "shear_modulus_bounds_GPa": [27.5, 36.0], "universal_anisotropy_index": 1.6, "bulk_over_shear_modulus": 2.5, "young_moduli_along_x_y_z_GPa": [95.7, 47.4, 60.9], "linear_compressibilities_along_x_y_z_per_TPa": [2.54, 7.41, 3.05], "longitudinal_sound_speed_km_per_s": 6.34, "transverse_sound_speed_km_per_s": 3.24, "mean_sound_speed_km_per_s": 3.63, "debye_temperature_K": 441, "minimum_lattice_thermal_conductivity_W_per_m_K": 1.2}, "ground_state": {"method": "r²SCAN", "program": "dft", "energy_above_hull_meV_per_atom": 0, "magnetic_order": "none"}, "run_times": {"this_property": ["r²SCAN relaxation in a fixed cell for the elastic constants, 9 runs (11 atoms, 120 k-points): from 7 s to 11 s (both of those: 5 steps) on 16 vCPUs (AMD EPYC), summing to 77 s."]}}